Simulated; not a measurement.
{"formula": "Cu2InGaS4", "space_group": "I-4", "property": "point defect", "of": {"defect": "Ga vacancy"}, "method": {"name": "r²SCAN supercell at one k-point, searched from several starting structures in PBEsol, corrected for its size, and set against HSE06's band edges", "program": "VASP 6.6.1, with our DFT code for the band edges and the permittivity, and pydefect 0.10.1 for the correction", "known_error": "This sort of defect wasn't checked systematically, but donors' levels deeper than 0.1 eV were 0.4 eV from measured ones on average, and anion vacancies' 0.6 eV; formation energies were 0.5 eV off for Schottky and Frenkel pairs, nearly all in halides, and a like calculation of neutral oxygen vacancies was 0.8 eV off."}, "notes": ["Charges from +1 to −3 were calculated, in a supercell of 48 atoms whose images lie 10.1 Å apart. There, at one mean-value k-point, away from Γ, VASP relaxed 24 defect structures with PBEsol, and then, with r²SCAN, the best at each charge that the defect held. A relaxation stops, often at its first step in the second functional, once it is predicted to gain under 4 meV more in the first or 8 meV in the second, and that gain is counted. One that runs out of steps may have up to 50 meV left. The size correction (after Kumagai and Oba) uses a static permittivity of 10.3 to 10.9 by axis.", "The remaining notes are on the crystal's structure and ground state.", "r²SCAN puts Cu's and Ag's filled d levels too high, so such a compound's gap is typically 0.6 to 1.1 eV too narrow, and can close."], "caution": "Some of these results are doubtful; see the notes after them.", "structure": {"cell": {"a": 5.416, "c": 10.839}, "sites": [["Cu", "2a", 0, 0, 0], ["Cu", "2c", 0, 0.5, 0.25], ["In", "2b", 0, 0, 0.5], ["Ga", "2d", 0, 0.5, 0.75], ["S", "8g", 0.2342, 0.2363, 0.8685]], "relaxed_in": "r²SCAN", "starting_structure": "a calculated one from the Open Quantum Materials Database"}, "values": {"host_band_gap_eV": 1.67, "stable_charges": [0, -1, -2, -3], "further_charges_may_be_stable": true, "transition_levels": [{"charges": "0/-1", "above_valence_band_eV": null, "below_conduction_band_eV": null}, {"charges": "-1/-2", "above_valence_band_eV": null, "below_conduction_band_eV": null}, {"charges": "-2/-3", "above_valence_band_eV": 1.63, "below_conduction_band_eV": 0.04}], "formation_energy_with_fermi_level_at_valence_band_top_eV": {"+1": 2.6, "0": null, "-1": null, "-2": 3.24, "-3": 4.87}, "formation_energy_with_fermi_level_in_mid_gap_eV": null, "growth_for_these_energies": {"favours_the_defect": "most", "chemical_potentials_from_elements_at_0_K_eV": {"Ga": -2.11}, "in_equilibrium_with": ["solid CuGaS₂ from the Materials Project", "solid CuInS₂ from the Materials Project", "solid Cu₂GaS₃ from Alexandria", "solid CuIn₅S₈ from the Materials Project"]}, "opposite_growth": {"chemical_potentials_from_elements_at_0_K_eV": {"Ga": -0.53}, "in_equilibrium_with": ["elemental Cu", "solid CuGaS₂ from the Materials Project", "solid CuInS₂ from the Materials Project", "solid InS from the Materials Project"], "adds_to_formation_energy_eV": 1.58}, "unpaired_electrons": {"-1": 2, "-2": 1, "-3": 0}}, "ground_state": {"method": "r²SCAN", "program": "our DFT code", "energy_above_hull_meV_per_atom": 4, "magnetic_order": "none"}, "notes_on_the_results": {"notes": ["Aligned by the mean electrostatic potential, HSE06's valence-band top lies 0.71 eV below r²SCAN's, and its conduction-band bottom 0.15 eV above r²SCAN's, whose gap is 0.81 eV with the supercell's settings. Unless it is said below, a deep level stays put while those edges move, so its depth changes by that edge's shift.", "The level (0/−1) isn't given: a further hole may well be held like the one before it, but this method can't show how deeply. It isn't known whether the defect can turn positive. It isn't clear whether one of its orbitals shifts with a band edge from r²SCAN to HSE06, which leaves its level (−1/−2) unsettled.", "At a charge of −3, its 4 nearest S (at first 2.30 Å away) move about 0.05 Å inwards. At a charge of −2, with one unpaired electron and 62% of the atoms' spin on five Cu and two S, its 4 nearest S (at first 2.30 Å away) move about 0.05 Å inwards. At a charge of −1, with two unpaired electrons, its 4 nearest S (at first 2.30 Å away) move by under 0.05 Å on average.", "At a charge of +1 it or the atoms near it can rearrange, but the best such structure that was found misses being stable by 0.57 eV where it comes nearest: one S atom nearby moves 2.0 Å, into the empty site, and then has 2 S at 2.15 to 2.17 Å.", "These energies put the crystal 4 meV per atom above its competing phases of other formulas, which is within the functional's error, so it is taken as level with them, which narrows the chemical potentials' range or fixes them.", "At a charge of −2 the defect can capture a hole from the valence-band top, which frees 1.13 eV. Its luminescence isn't settled, since its level (−1/−2) turns on whether one of its orbitals moves with a band edge, which is in doubt, so these numbers are only for information. The atoms then move, by 0.9 amu^½ Å in mass-weighted distance, and give 0.08 eV to phonons, so the emission peaks at 1.05 eV. Of that relaxation, 0.05 eV is the correction for the cell's size, mostly for the ions' polarisation beyond it. The motion and its forces are only those within the cell. They relax too little within the cell for the phonons' energy to be told from noise, but by a classical estimate the band is 0.15 eV wide at half its height at 300 K. As it came, that energy is 33 meV, for a Huang–Rhys factor of 2.3, which is only for information. The two states' parabolas cross 3.7 eV up, which is the classical barrier to capture without light. Any error in HSE06's gap passes into these energies.", "At a charge of −1 or above, the vacancy's holes can bond the anions around it in many ways. So further starting structures brought those anions together, or moved one towards the empty site. The most promising new structures, if any, were also relaxed in r²SCAN, and count where it finds them clearly lower. A still lower one isn't ruled out. That near the conduction-band bottom, and at so high a charge, (−2/−3) may not lie in the gap at all, given the error of the correction for the cell's size.", "These further numbers aren't settled. By r²SCAN's own states, at +1, 0, −1, −2 and −3, (0/−1) lies 0.68 eV inside the valence band. A carrier in a wide orbital is counted from its band edge there, and moves with it from r²SCAN to HSE06. The energy of a hole in a wide orbital depends on the cell. At its one k-point, the perfect crystal's highest filled level lies 0.26 eV below the valence-band top. At a charge of −2 the search for a trapped hole found one that is bound by 1.20 eV, but only 20% of it lies on its leading atom. The distortion that traps the hole costs 0.20 eV, so that its light would peak at 0.27 eV.", "These numbers aren't settled, and are only for information. With the Fermi level at the valence-band top, the formation energy came out at 2.03 eV or less at a charge of 0 and 2.11 eV at −1. A bound isn't a run's energy, but that of the next charge with a weakly bound carrier added. Counted from the valence-band top, the runs put the level (−1/−2) at 1.13 eV. In mid-gap the formation energy came out at 1.27 eV.", "With the Fermi level less than 0.05 eV below the conduction-band bottom its energy is below zero, so it would form until it had pushed the Fermi level back.", "The size correction reaches 2.4 eV, so the energy at a charge of −3 is less sure. The level (−2/−3) lies inside r²SCAN's own conduction band, and would leave the gap if it moved with that edge to HSE06's. The depth of the level (−2/−3) is nearly all the valence-band top's move to HSE06's and the size correction, so it may in truth be shallow. Each charge's spin was chosen at a k-point that splits degenerate levels, and in PBEsol unless another came close there, so a higher one may be the true one. Only the nearest neighbours are listed, so longer bonds may be left out."]}, "run_times": {"this_property": ["Our DFT code, r²SCAN single point (8 atoms, 75 k-points): 11 s on 4 vCPUs (AMD EPYC).", "Our DFT code, HSE06 single point (8 atoms, 5×5×5 k-mesh): 37 s on 16 vCPUs (AMD EPYC).", "Our DFT code, r²SCAN single point with band energies (8 atoms, 128 k-points, bands at 4 k-points): 14 s on 4 vCPUs (AMD EPYC).", "Our DFT code, r²SCAN DFPT Γ-point phonons, permittivity and Born charges with their ground state (8 atoms, 245 k-points, further k-points of its own for the field's response): 67 s on 16 vCPUs (AMD EPYC).", "pydefect, finite-size charge corrections, 33 runs: 2 to 5 s each on 4 vCPUs, summing to 90 s.", "Its runs, timed or not, include those on the perfect crystal, and any on an element, but not those behind its hull of competing phases."]}}